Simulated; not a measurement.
{"formula": "NaErGeO4", "space_group": "Pnma", "property": "infrared spectrum", "method": {"name": "r²SCAN, from the harmonic vibrations at Γ and the Born charges", "program": "our DFT code", "known_error": "In our tests of r²SCAN on 200 measured infrared and Raman lines of 41 crystals, half of the frequencies were within 1.6% and nine in ten within 7%, soft ones worst, but no intensity was compared with a measurement; none of those tests used our PAW files with 4f in the core."}, "notes": ["By symmetry, the optical modes are 11Ag + 7B1g + 11B2g + 7B3g, seen in Raman spectra alone; 13B1u + 9B2u + 13B3u, seen in infrared spectra alone; and 10Au, seen in neither.", "Only a few kinds of bond are examined in naming a mode's motion, so it may also stretch others.", "The lines are at their harmonic, transverse frequencies. Stability away from Γ wasn't calculated. Intensities are areas, averaged over directions and for a mole of the formula as it's written. A relative one has the largest as 100, and is null where symmetry forbids the line. Brackets give the direction of the field that is absorbed. Only the main shares of the kinetic energy are given.", "The remaining notes are on the crystal's structure and ground state.", "Er is calculated as trivalent, with its 4f electrons held in the core, so their moment and levels are left out. Its PAW file is pslibrary's, regenerated with an added f projector that was set by agreement with VASP.", "The gap in r²SCAN is usually too narrow, but the 4f levels that are left out, above all Pr's and Tb's, can really lie inside a wide gap, and make the real one narrower still."], "values": {"infrared_active_lines": 35, "strongest_line_cm-1": 649, "its_intensity_km_per_mol": 534, "total_intensity_km_per_mol": 3930, "highest_polar_longitudinal_frequency_cm-1": 861, "lines": [{"frequency_cm-1": 62, "symmetry": "B3g", "relative_intensity": null, "raman_active": true, "kinetic_energy": "Er 76%"}, {"frequency_cm-1": 70, "symmetry": "Ag", "relative_intensity": null, "raman_active": true, "kinetic_energy": "Er 72%"}, {"frequency_cm-1": 86, "symmetry": "Au", "relative_intensity": null, "raman_active": false, "kinetic_energy": "Na 36%, Er 33%, Ge 20%"}, {"frequency_cm-1": 107, "symmetry": "B1g", "relative_intensity": null, "raman_active": true, "kinetic_energy": "Er 54%, Ge 34%"}, {"frequency_cm-1": 110, "symmetry": "B2u (∥ b)", "relative_intensity": 2, "raman_active": false, "kinetic_energy": "Na 78%"}, {"frequency_cm-1": 111, "symmetry": "Ag", "relative_intensity": null, "raman_active": true, "kinetic_energy": "Er 70%, Ge 20%"}, {"frequency_cm-1": 112, "symmetry": "B2g", "relative_intensity": null, "raman_active": true, "kinetic_energy": "Er 75%, Ge 16%"}, {"frequency_cm-1": 117, "symmetry": "B3u (∥ a)", "relative_intensity": 0, "raman_active": false, "kinetic_energy": "Ge 39%, Er 33%, O 17%"}, {"frequency_cm-1": 125, "symmetry": "B1u (∥ c)", "relative_intensity": 0, "raman_active": false, "kinetic_energy": "Er 84%"}, {"frequency_cm-1": 126, "symmetry": "Au", "relative_intensity": null, "raman_active": false, "kinetic_energy": "Na 60%, Ge 21%"}, {"frequency_cm-1": 135, "symmetry": "B2g", "relative_intensity": null, "raman_active": true, "kinetic_energy": "Er 65%, O 20%"}, {"frequency_cm-1": 138, "symmetry": "Au", "relative_intensity": null, "raman_active": false, "kinetic_energy": "O 39%, Er 29%, Na 19%"}, {"frequency_cm-1": 139, "symmetry": "B3u (∥ a)", "relative_intensity": 0, "raman_active": false, "kinetic_energy": "Er 56%, Na 20%"}, {"frequency_cm-1": 153, "symmetry": "B2u (∥ b)", "relative_intensity": 15, "raman_active": false, "kinetic_energy": "Er 29%, Na 28%, Ge 23%"}, {"frequency_cm-1": 158, "symmetry": "B1u (∥ c)", "relative_intensity": 4, "raman_active": false, "kinetic_energy": "Er 43%, Ge 25%, Na 19%"}, {"frequency_cm-1": 161, "symmetry": "B3g", "relative_intensity": null, "raman_active": true, "kinetic_energy": "O 64%, Ge 31%"}, {"frequency_cm-1": 164, "symmetry": "B1g", "relative_intensity": null, "raman_active": true, "kinetic_energy": "O 76%, Ge 18%", "motion": "turns GeO₄ groups"}, {"frequency_cm-1": 167, "symmetry": "B3u (∥ a)", "relative_intensity": 9, "raman_active": false, "kinetic_energy": "Na 88%"}, {"frequency_cm-1": 171, "symmetry": "B1u (∥ c)", "relative_intensity": 0, "raman_active": false, "kinetic_energy": "Na 96%"}, {"frequency_cm-1": 176, "symmetry": "Ag", "relative_intensity": null, "raman_active": true, "kinetic_energy": "Ge 38%, O 36%, Er 26%", "motion": "shifts GeO₄ groups"}, {"frequency_cm-1": 176, "symmetry": "B1g", "relative_intensity": null, "raman_active": true, "kinetic_energy": "O 52%, Er 33%, Ge 15%"}, {"frequency_cm-1": 182, "symmetry": "B3g", "relative_intensity": null, "raman_active": true, "kinetic_energy": "O 61%, Ge 24%, Er 15%"}, {"frequency_cm-1": 188, "symmetry": "B2g", "relative_intensity": null, "raman_active": true, "kinetic_energy": "Ge 51%, O 29%, Er 20%", "motion": "shifts GeO₄ groups"}, {"frequency_cm-1": 199, "symmetry": "B1u (∥ c)", "relative_intensity": 0, "raman_active": false, "kinetic_energy": "Ge 61%, O 25%", "motion": "shifts GeO₄ groups"}, {"frequency_cm-1": 199, "symmetry": "Au", "relative_intensity": null, "raman_active": false, "kinetic_energy": "Na 55%, O 39%"}, {"frequency_cm-1": 200, "symmetry": "B2u (∥ b)", "relative_intensity": 0, "raman_active": false, "kinetic_energy": "Na 64%, O 26%"}, {"frequency_cm-1": 208, "symmetry": "B2u (∥ b)", "relative_intensity": 0, "raman_active": false, "kinetic_energy": "O 50%, Na 45%"}, {"frequency_cm-1": 213, "symmetry": "Ag", "relative_intensity": null, "raman_active": true, "kinetic_energy": "Ge 49%, Er 26%, O 25%", "motion": "shifts GeO₄ groups"}, {"frequency_cm-1": 214, "symmetry": "Au", "relative_intensity": null, "raman_active": false, "kinetic_energy": "Na 62%, O 35%"}, {"frequency_cm-1": 227, "symmetry": "B2g", "relative_intensity": null, "raman_active": true, "kinetic_energy": "Ge 52%, Er 26%, O 21%", "motion": "shifts GeO₄ groups"}, {"frequency_cm-1": 233, "symmetry": "B3u (∥ a)", "relative_intensity": 15, "raman_active": false, "kinetic_energy": "Er 41%, Ge 23%, O 23%"}, {"frequency_cm-1": 241, "symmetry": "B1u (∥ c)", "relative_intensity": 24, "raman_active": false, "kinetic_energy": "Na 60%, O 25%"}, {"frequency_cm-1": 253, "symmetry": "B2u (∥ b)", "relative_intensity": 17, "raman_active": false, "kinetic_energy": "Na 69%, O 27%"}, {"frequency_cm-1": 256, "symmetry": "B3g", "relative_intensity": null, "raman_active": true, "kinetic_energy": "O 99%", "motion": "bends GeO₄ groups"}, {"frequency_cm-1": 256, "symmetry": "B3u (∥ a)", "relative_intensity": 4, "raman_active": false, "kinetic_energy": "Na 62%, Ge 18%"}, {"frequency_cm-1": 258, "symmetry": "Au", "relative_intensity": null, "raman_active": false, "kinetic_energy": "Na 62%, O 26%"}, {"frequency_cm-1": 273, "symmetry": "B3u (∥ a)", "relative_intensity": 14, "raman_active": false, "kinetic_energy": "Na 80%, O 17%"}, {"frequency_cm-1": 284, "symmetry": "B1u (∥ c)", "relative_intensity": 5, "raman_active": false, "kinetic_energy": "Na 88%"}, {"frequency_cm-1": 286, "symmetry": "B1g", "relative_intensity": null, "raman_active": true, "kinetic_energy": "O 99%", "motion": "bends GeO₄ groups"}, {"frequency_cm-1": 291, "symmetry": "B1u (∥ c)", "relative_intensity": 9, "raman_active": false, "kinetic_energy": "O 75%", "motion": "turns GeO₄ groups"}, {"frequency_cm-1": 293, "symmetry": "Ag", "relative_intensity": null, "raman_active": true, "kinetic_energy": "O 90%", "motion": "turns GeO₄ groups"}, {"frequency_cm-1": 296, "symmetry": "B2g", "relative_intensity": null, "raman_active": true, "kinetic_energy": "O 92%", "motion": "turns GeO₄ groups"}, {"frequency_cm-1": 299, "symmetry": "B2u (∥ b)", "relative_intensity": 14, "raman_active": false, "kinetic_energy": "O 94%"}, {"frequency_cm-1": 306, "symmetry": "B3u (∥ a)", "relative_intensity": 30, "raman_active": false, "kinetic_energy": "O 78%"}, {"frequency_cm-1": 315, "symmetry": "Au", "relative_intensity": null, "raman_active": false, "kinetic_energy": "O 95%", "motion": "bends GeO₄ groups"}, {"frequency_cm-1": 318, "symmetry": "Au", "relative_intensity": null, "raman_active": false, "kinetic_energy": "O 66%, Ge 20%", "motion": "bends GeO₄ groups"}, {"frequency_cm-1": 320, "symmetry": "B2u (∥ b)", "relative_intensity": 32, "raman_active": false, "kinetic_energy": "O 73%, Ge 23%", "motion": "bends GeO₄ groups"}, {"frequency_cm-1": 367, "symmetry": "B3g", "relative_intensity": null, "raman_active": true, "kinetic_energy": "O 92%", "motion": "stretches Er–O"}, {"frequency_cm-1": 371, "symmetry": "Ag", "relative_intensity": null, "raman_active": true, "kinetic_energy": "O 94%", "motion": "bends GeO₄ groups"}, {"frequency_cm-1": 375, "symmetry": "B3u (∥ a)", "relative_intensity": 53, "raman_active": false, "kinetic_energy": "O 80%, Ge 18%", "motion": "bends GeO₄ groups"}, {"frequency_cm-1": 377, "symmetry": "B1g", "relative_intensity": null, "raman_active": true, "kinetic_energy": "O 81%", "motion": "stretches Er–O"}, {"frequency_cm-1": 383, "symmetry": "B2g", "relative_intensity": null, "raman_active": true, "kinetic_energy": "O 93%", "motion": "bends GeO₄ groups"}, {"frequency_cm-1": 388, "symmetry": "B2u (∥ b)", "relative_intensity": 64, "raman_active": false, "kinetic_energy": "O 97%", "motion": "stretches Er–O"}, {"frequency_cm-1": 399, "symmetry": "B1u (∥ c)", "relative_intensity": 27, "raman_active": false, "kinetic_energy": "O 87%", "motion": "bends GeO₄ groups"}, {"frequency_cm-1": 414, "symmetry": "Au", "relative_intensity": null, "raman_active": false, "kinetic_energy": "O 99%", "motion": "stretches Er–O"}, {"frequency_cm-1": 414, "symmetry": "B3g", "relative_intensity": null, "raman_active": true, "kinetic_energy": "O 88%", "motion": "bends GeO₄ groups"}, {"frequency_cm-1": 416, "symmetry": "Ag", "relative_intensity": null, "raman_active": true, "kinetic_energy": "O 81%, Ge 18%", "motion": "bends GeO₄ groups"}, {"frequency_cm-1": 424, "symmetry": "B3u (∥ a)", "relative_intensity": 1, "raman_active": false, "kinetic_energy": "O 79%, Ge 17%", "motion": "bends GeO₄ groups"}, {"frequency_cm-1": 425, "symmetry": "B1u (∥ c)", "relative_intensity": 0, "raman_active": false, "kinetic_energy": "O 88%", "motion": "bends GeO₄ groups"}, {"frequency_cm-1": 432, "symmetry": "B1g", "relative_intensity": null, "raman_active": true, "kinetic_energy": "O 96%", "motion": "bends GeO₄ groups"}, {"frequency_cm-1": 449, "symmetry": "B2g", "relative_intensity": null, "raman_active": true, "kinetic_energy": "O 81%", "motion": "bends GeO₄ groups"}, {"frequency_cm-1": 463, "symmetry": "B1u (∥ c)", "relative_intensity": 69, "raman_active": false, "kinetic_energy": "O 82%, Ge 16%", "motion": "bends GeO₄ groups"}, {"frequency_cm-1": 469, "symmetry": "Ag", "relative_intensity": null, "raman_active": true, "kinetic_energy": "O 84%, Ge 16%", "motion": "bends GeO₄ groups"}, {"frequency_cm-1": 520, "symmetry": "B3u (∥ a)", "relative_intensity": 26, "raman_active": false, "kinetic_energy": "O 87%", "motion": "bends GeO₄ groups"}, {"frequency_cm-1": 548, "symmetry": "B2g", "relative_intensity": null, "raman_active": true, "kinetic_energy": "O 87%", "motion": "bends GeO₄ groups"}, {"frequency_cm-1": 648, "symmetry": "Au", "relative_intensity": null, "raman_active": false, "kinetic_energy": "O 84%, Ge 15%", "motion": "stretches Ge–O antisymmetrically"}, {"frequency_cm-1": 649, "symmetry": "B2u (∥ b)", "relative_intensity": 100, "raman_active": false, "kinetic_energy": "O 87%", "motion": "stretches Ge–O antisymmetrically"}, {"frequency_cm-1": 650, "symmetry": "B1g", "relative_intensity": null, "raman_active": true, "kinetic_energy": "O 84%, Ge 16%", "motion": "stretches Ge–O antisymmetrically"}, {"frequency_cm-1": 650, "symmetry": "B3g", "relative_intensity": null, "raman_active": true, "kinetic_energy": "O 86%", "motion": "stretches Ge–O antisymmetrically"}, {"frequency_cm-1": 709, "symmetry": "Ag", "relative_intensity": null, "raman_active": true, "kinetic_energy": "O 85%", "motion": "stretches Ge–O antisymmetrically"}, {"frequency_cm-1": 714, "symmetry": "B2g", "relative_intensity": null, "raman_active": true, "kinetic_energy": "O 85%, Ge 15%", "motion": "stretches Ge–O antisymmetrically"}, {"frequency_cm-1": 734, "symmetry": "B1u (∥ c)", "relative_intensity": 17, "raman_active": false, "kinetic_energy": "O 89%", "motion": "stretches Ge–O"}, {"frequency_cm-1": 734, "symmetry": "B3u (∥ a)", "relative_intensity": 68, "raman_active": false, "kinetic_energy": "O 91%", "motion": "stretches Ge–O"}, {"frequency_cm-1": 764, "symmetry": "Ag", "relative_intensity": null, "raman_active": true, "kinetic_energy": "O 84%, Ge 16%", "motion": "stretches Ge–O antisymmetrically"}, {"frequency_cm-1": 771, "symmetry": "B3u (∥ a)", "relative_intensity": 43, "raman_active": false, "kinetic_energy": "O 85%, Ge 15%", "motion": "stretches Ge–O antisymmetrically"}, {"frequency_cm-1": 780, "symmetry": "B1u (∥ c)", "relative_intensity": 56, "raman_active": false, "kinetic_energy": "O 92%", "motion": "stretches Ge–O"}, {"frequency_cm-1": 783, "symmetry": "B2g", "relative_intensity": null, "raman_active": true, "kinetic_energy": "O 98%", "motion": "stretches Ge–O"}, {"frequency_cm-1": 792, "symmetry": "Ag", "relative_intensity": null, "raman_active": true, "kinetic_energy": "O 97%", "motion": "stretches Ge–O"}, {"frequency_cm-1": 794, "symmetry": "B3u (∥ a)", "relative_intensity": 9, "raman_active": false, "kinetic_energy": "O 93%", "motion": "stretches Ge–O"}, {"frequency_cm-1": 805, "symmetry": "B2g", "relative_intensity": null, "raman_active": true, "kinetic_energy": "O 86%", "motion": "stretches Ge–O antisymmetrically"}, {"frequency_cm-1": 846, "symmetry": "B1u (∥ c)", "relative_intensity": 8, "raman_active": false, "kinetic_energy": "O 84%, Ge 16%", "motion": "stretches Ge–O antisymmetrically"}]}, "structure": {"cell": {"a": 11.321, "b": 6.376, "c": 5.243}, "sites": [["Na", "4a", 0, 0, 0], ["Er", "4c", 0.2231, 0.25, 0.4955], ["Ge", "4c", 0.4026, 0.25, 0.0544], ["O", "4c", 0.0463, 0.25, 0.3261], ["O", "4c", 0.3893, 0.25, 0.7263], ["O", "8d", 0.1744, 0.5409, 0.709]], "relaxed_in": "r²SCAN", "starting_structure": "a calculated one from the Materials Project"}, "ground_state": {"method": "r²SCAN", "program": "our DFT code", "energy_above_hull_meV_per_atom": 0, "magnetic_order_without_4f_moments": "none"}, "notes_on_the_results": {"notes": ["The Born charges, as means over directions and each element's atoms, are 1.06 for Na, 3.74 for Er, 3.08 for Ge and −1.97 for O. A line's dipole needn't follow from the mean Born charges, since their principal values run from −3.07 to −1.26 for O."]}, "run_times": {"this_property": ["Our DFT code, r²SCAN DFPT Γ-point phonons, permittivity and Born charges with their ground state (28 atoms, 24 k-points, 96-point k-mesh for the field's response in a reduced basis): 9.0 min on 16 vCPUs (AMD EPYC)."]}}